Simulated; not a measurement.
{"formula": "Sc4HfAl2", "space_group": "R-3m", "property": "altermagnetism and spin splitting", "method": {"name": "r²SCAN", "program": "dft", "known_error": "Its classing of a given order agreed with a second analysis for all 137 antiferromagnets in our tests, so it is as sure as the calculated order and structure."}, "notes": ["The values leave out spin–orbit coupling."], "caution": "The crystal's structure or ground state is in some doubt; see the notes after the results.", "structure": {"cell": {"a": 4.853, "c": 22.09}, "sites": [["Sc", "6c", 0, 0, 0.1349], ["Sc", "6c", 0, 0, 0.407], ["Hf", "3a", 0, 0, 0], ["Al", "6c", 0, 0, 0.2713]], "relaxed_in": "r²SCAN", "starting_structure": "a calculated one from the Alexandria database"}, "values": {"is_altermagnet": false, "largest_spin_moment_within_a_sphere_μB": 0.32}, "ground_state": {"method": "r²SCAN", "program": "dft", "energy_above_hull_meV_per_atom": 88, "magnetic_order": "antiferromagnetic"}, "notes_on_the_results": {"notes": ["In the calculated order, spins are parallel out to 5.78 Å, and opposed in all of the Sc1–Sc1 pairs at 5.96 Å and in none at 7.54 Å. An element's sites are numbered as they come in the structure. The real crystal's pattern can be another.", "It isn't an altermagnet, since a translation takes one spin's atoms to the other's, which makes the two spins' bands the same at every k-point. None of the orders that were searched is one.", "The remaining notes are on the crystal's structure and ground state.", "Only some starts reach its moments, and DFT often gives such a metal moments that the real one lacks, so this one's may not be real."]}}